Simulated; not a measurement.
{"formula": "K3Os2P3", "space_group": "P2_1/m", "property": "electric field gradients and quadrupole couplings", "method": {"name": "r²SCAN", "program": "dft", "known_error": "These runs use's own PAW data, which differ from the ground state's."}, "notes": ["The gradients are for atoms at rest. Vzz is the tensor's principal value of largest size. A coupling is the size of eQVzz/h, for the isotope's tabulated quadrupole moment Q (Stone, IAEA, INDC(NDS)-0833, 2021). A site's number counts its element's sites in the structure's order.", "Spin–orbit coupling is left out, which can move the gradients at and beside Os. In our tests it moved some heavy elements' by next to nothing, and Bi's in Bi₂Se₃ by over half.", "We haven't compared a gradient at Os with measurement, so the known error doesn't cover it."], "values": {"sites": {"K1": {"Vzz_1e21_V_per_m2": -3.01, "asymmetry": 0.21, "isotope": "39K", "quadrupole_coupling_size_MHz": 4.39, "highest_NQR_line_MHz": 2.21}, "K2": {"Vzz_1e21_V_per_m2": -1.97, "asymmetry": 0.39, "isotope": "39K", "quadrupole_coupling_size_MHz": 2.88, "highest_NQR_line_MHz": 1.47}, "K3": {"Vzz_1e21_V_per_m2": -2.43, "asymmetry": 0.42, "isotope": "39K", "quadrupole_coupling_size_MHz": 3.54, "highest_NQR_line_MHz": 1.82}, "Os": {"Vzz_1e21_V_per_m2": -22.1, "asymmetry": 0.45, "Vzz_axis": "at 63° to its shortest bond (to P)", "isotope": "189Os", "quadrupole_coupling_size_MHz": 460, "highest_NQR_line_MHz": 238}, "P1": {"Vzz_1e21_V_per_m2": -3.59, "asymmetry": 0.02}, "P2": {"Vzz_1e21_V_per_m2": -3.72, "asymmetry": 0.79}, "P3": {"Vzz_1e21_V_per_m2": -2.9, "asymmetry": 0.5}}}, "structure": {"cell": {"a": 7.219, "b": 5.711, "c": 9.748, "beta": 109.01}, "sites": [["K", "2e", 0.0372, 0.25, 0.1506], ["K", "2e", 0.3525, 0.25, 0.9387], ["K", "2e", 0.959, 0.25, 0.5886], ["Os", "4f", 0.4862, 0.5002, 0.3507], ["P", "2e", 0.3234, 0.25, 0.4658], ["P", "2e", 0.6638, 0.25, 0.2621], ["P", "2e", 0.716, 0.25, 0.8156]], "relaxed_in": "r²SCAN", "starting_structure": "a guess, made by putting other elements into another crystal's structure, and relaxing or resizing it with learned potentials"}, "ground_state": {"method": "r²SCAN", "program": "dft", "energy_above_hull_meV_per_atom": 0, "magnetic_order": "none"}, "notes_on_the_results": {"notes": ["By Löwdin's projections in the DFT code, Os's d orbitals hold 7.20 electrons, and dxy + dx²−y² − (dxz + dyz)/2 − dz² is −0.01, with z along the axis of Vzz. These counts move charge from anions to cations, so they compare only between sites with like neighbours, and to about 0.03 electron. A positive imbalance makes Vzz more positive, but uneven p orbitals, which aren't counted, often outweigh it.", "At K1, K2, K3, P1, P2 and P3, a coarser mesh of k-points may change the gradient by up to a quarter, or by 0.04 × 10²¹ V/m² where it is small."]}, "run_times": {"this_property": ["r²SCAN single point with electric field gradients (16 atoms, 490 k-points): 60 s on 4 vCPUs (Intel Xeon).", "r²SCAN single point with electric field gradients on a coarser k-mesh as a check (16 atoms, 240 k-points): 2.8 min on 4 vCPUs (Intel Xeon).", "r²SCAN single point (16 atoms, 240 k-points): 12 s on 16 vCPUs (AMD EPYC).", "Together these used 18 vCPU-minutes."]}}